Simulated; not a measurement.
{"formula": "CoPd4Cu", "space_group": "P4/mmm", "property": "Bader charges", "method": {"name": "r²SCAN, with Bader's analysis of the density", "program": "our DFT code", "known_error": "In our tests on over 100 crystals, our DFT code's and VASP's mean charges of an element differed by 0.01 e in the median, and by about 0.3 e at most, in perchlorates, where our DFT code's match a calculation with all the electrons."}, "notes": ["Sites are numbered by element in the order of the structure's list, and are given only where an element's atoms differ by 0.05 e or more.", "A Bader charge is not an oxidation state: in a salt it's usually smaller, and in an alloy it also counts how the atoms share the space.", "Our own script averages the atoms' charges, and gives any maximum of the density on a bond between two like atoms of a non-metal or metalloid to those atoms.", "Electrons between the atoms, as in an electride, count as an atom's unless the density has a maximum there.", "The remaining notes are on the crystal's structure and ground state.", "r²SCAN puts the magnetic metals Cr, Fe and Co too low in energy beside many of their compounds, so one that has been made can seem unstable, most of all where that element is among its competing phases.", "r²SCAN can give a metal moments that are too large, or that the real one lacks, and can choose the wrong order."], "caution": "The crystal's structure or ground state is in some doubt; see the notes after the results.", "values": {"mean_charges_e": {"Co": 0.5, "Pd": -0.19, "Cu": 0.26}, "charges_of_unlike_sites_e": {"Pd1": -0.15, "Pd2": -0.23}, "mean_basin_volumes_Å3": {"Co": 10.7, "Pd": 15.3, "Cu": 10.9}}, "structure": {"cell": {"a": 2.72, "c": 11.2}, "sites": [["Co", "1a", 0, 0, 0], ["Pd", "2g", 0, 0, 0.3415], ["Pd", "2h", 0.5, 0.5, 0.158], ["Cu", "1d", 0.5, 0.5, 0.5]], "relaxed_in": "r²SCAN", "starting_structure": "a calculated one from the Alexandria database"}, "ground_state": {"method": "r²SCAN", "program": "our DFT code", "energy_above_hull_meV_per_atom": 5, "magnetic_order": "ferromagnetic", "kind_of_order_is_decided_in_this_method": false}, "notes_on_the_results": {"notes": ["The remaining notes are on the crystal's structure and ground state.", "The magnetic order is undecided, since the lowest states are too close to rank with confidence."]}, "run_times": {"this_property": ["Our DFT code, r²SCAN single point with Bader charges (6 atoms, 1,296 k-points, spin-polarised): 84 s on 4 vCPUs (AMD EPYC)."]}}